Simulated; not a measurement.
{"formula": "Gd(IO3)3", "space_group": "P2_1/c", "property": "electric field gradients and quadrupole couplings", "method": {"name": "r²SCAN", "program": "dft", "known_error": "In our tests on 74 crystals, none a known magnet or with a U, 83 quadrupole couplings lay typically 10% from the measured ones, but small ones can be far off, and in four salts with nearly degenerate d orbitals Fe's Mössbauer splittings were mostly 1.6 to 3 times too large."}, "notes": ["The gradients are for atoms at rest. Vzz is the tensor's principal value of largest size. A coupling is the size of eQVzz/h, for the isotope's tabulated quadrupole moment Q (Stone, IAEA, INDC(NDS)-0833, 2021). A site's number counts its element's sites in the structure's order.", "Spin–orbit coupling is left out, which can move the gradients at and beside Gd and I. In our tests it moved some heavy elements' by next to nothing, and Bi's in Bi₂Se₃ by over half.", "The gradient at Gd is less sure than the known error says: in our tests on three metals, Gd's was 0.4 to 1.6 times the measured one.", "The gradients are those of the magnetic state, whose order, uneven filling of the orbitals or slight distortion can give a site a gradient or an asymmetry that the structure's symmetry forbids. Where it makes a site's atoms differ, the largest is given. An NQR line leaves out the hyperfine field of that order, which would split it.", "The remaining notes are on the crystal's structure and ground state.", "The gap in r²SCAN is typically 20 to 30% too narrow, by our tests.", "r²SCAN can choose the wrong magnetic order, or give one to a crystal that really has none."], "caution": "Some of these results are doubtful; see the notes after them.", "values": {"sites": {"Gd": {"Vzz_1e21_V_per_m2": -9.83, "asymmetry": 0.93, "isotope": "155Gd", "quadrupole_coupling_size_MHz": 302, "highest_NQR_line_MHz": 172}, "I1": {"Vzz_1e21_V_per_m2": -53.5, "asymmetry": 0.05, "Vzz_axis": "at 60° to its shortest bond (to O)", "isotope": "127I", "quadrupole_coupling_size_MHz": 890, "highest_NQR_line_MHz": 267}, "I2": {"Vzz_1e21_V_per_m2": -54.0, "asymmetry": 0.03, "Vzz_axis": "at 61° to its shortest bond (to O)", "isotope": "127I", "quadrupole_coupling_size_MHz": 898, "highest_NQR_line_MHz": 269}, "I3": {"Vzz_1e21_V_per_m2": -53.1, "asymmetry": 0.04, "Vzz_axis": "at 59° to its shortest bond (to O)", "isotope": "127I", "quadrupole_coupling_size_MHz": 884, "highest_NQR_line_MHz": 265}, "O1": {"Vzz_1e21_V_per_m2": 14.3, "asymmetry": 0.12, "isotope": "17O", "quadrupole_coupling_size_MHz": 8.87, "highest_NQR_line_MHz": 2.65}, "O2": {"Vzz_1e21_V_per_m2": 14.4, "asymmetry": 0.22, "isotope": "17O", "quadrupole_coupling_size_MHz": 8.9, "highest_NQR_line_MHz": 2.64}, "O3": {"Vzz_1e21_V_per_m2": 14.2, "asymmetry": 0.06, "isotope": "17O", "quadrupole_coupling_size_MHz": 8.79, "highest_NQR_line_MHz": 2.64}, "O4": {"Vzz_1e21_V_per_m2": 13.8, "asymmetry": 0.06, "isotope": "17O", "quadrupole_coupling_size_MHz": 8.52, "highest_NQR_line_MHz": 2.55}, "O5": {"Vzz_1e21_V_per_m2": 14.4, "asymmetry": 0.02, "isotope": "17O", "quadrupole_coupling_size_MHz": 8.92, "highest_NQR_line_MHz": 2.68}, "O6": {"Vzz_1e21_V_per_m2": 14.4, "asymmetry": 0.17, "isotope": "17O", "quadrupole_coupling_size_MHz": 8.89, "highest_NQR_line_MHz": 2.65}, "O7": {"Vzz_1e21_V_per_m2": 13.8, "asymmetry": 0.17, "isotope": "17O", "quadrupole_coupling_size_MHz": 8.55, "highest_NQR_line_MHz": 2.55}, "O8": {"Vzz_1e21_V_per_m2": 13.3, "asymmetry": 0.25, "isotope": "17O", "quadrupole_coupling_size_MHz": 8.24, "highest_NQR_line_MHz": 2.44}, "O9": {"Vzz_1e21_V_per_m2": 14.9, "asymmetry": 0.09, "isotope": "17O", "quadrupole_coupling_size_MHz": 9.2, "highest_NQR_line_MHz": 2.76}}}, "structure": {"cell": {"a": 7.159, "b": 8.58, "c": 13.452, "beta": 99.55}, "sites": [["Gd", "4e", 0.1724, 0.2432, 0.1447], ["I", "4e", 0.167, 0.7058, 0.1114], ["I", "4e", 0.2684, 0.0225, 0.89], ["I", "4e", 0.3293, 0.5437, 0.8573], ["O", "4e", 0.0218, 0.5251, 0.3879], ["O", "4e", 0.0298, 0.1684, 0.4884], ["O", "4e", 0.1495, 0.6932, 0.8243], ["O", "4e", 0.1548, 0.5269, 0.182], ["O", "4e", 0.2291, 0.2093, 0.825], ["O", "4e", 0.3215, 0.08, 0.0204], ["O", "4e", 0.3387, 0.0297, 0.2318], ["O", "4e", 0.3637, 0.6641, 0.047], ["O", "4e", 0.4711, 0.1717, 0.6363]], "relaxed_in": "r²SCAN", "starting_structure": "a measured one from the Crystallography Open Database"}, "ground_state": {"method": "r²SCAN", "program": "dft", "energy_above_hull_meV_per_atom": 5, "magnetic_order": "ferromagnetic", "kind_of_order_is_decided_in_this_method": false}, "notes_on_the_results": {"notes": ["By Löwdin's projections, I1's p orbital along the axis of Vzz holds 1.18 electrons, and the two across it 0.84 each on average; I2's p orbital along the axis of Vzz holds 1.18 electrons, and the two across it 0.83 each on average; I3's p orbital along the axis of Vzz holds 1.16 electrons, and the two across it 0.83 each on average. These counts move charge from anions to cations, so they compare only between sites with like neighbours, and to about 0.03 electron. In our tests such counts followed large changes of a gradient, but not always those of about 10%.", "Where the asymmetry is near 1, Vzz's sign and axis say little.", "The remaining notes are on the crystal's structure and ground state.", "The crystal lies 5 meV per atom above another structure of this formula, one from the Materials Project in space group P2_1/c too but with its atoms arranged differently.", "The magnetic order is undecided, since the lowest states are too close to rank with confidence."]}, "run_times": {"this_property": ["r²SCAN single point with electric field gradients (52 atoms, 60 k-points, spin-polarised): 2.6 min on 16 vCPUs (AMD EPYC).", "r²SCAN single point (52 atoms, 60 k-points, spin-polarised): 3.4 min on 16 vCPUs (AMD EPYC).", "Together these used 96 vCPU-minutes."]}}